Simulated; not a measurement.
{"formula": "RaSr2Bi2", "space_group": "P-3m1", "property": "orbital make-up of the electronic states", "method": {"name": "r²SCAN+rVV10, with Löwdin's projections of the states", "program": "our DFT code", "known_error": "In our tests on 61 crystals, our DFT code and VASP agreed within 0.05 eV on a centre and 1 point on a share nine times in ten, but another choice of orbitals often changes a share by 10 to 60% of itself, and typically moves a centre by 0.1 eV, or by 0.3 for an early metal's d and 0.7 for a metal's p."}, "notes": ["Our DFT code projects the states on free atoms' orbitals, made orthogonal by Löwdin's method, and our own script averages over energy, so counts and shares are approximate.", "A shell's centre is the mean energy of the middle 80% of its filled states, over all its element's atoms, and its marks are the means around their 10% and 90% points. Its count includes its share of the bonds, so a formally empty shell has one too.", "Energies are from the valence-band top, and states are counted down to −17 eV. A shell may have gaps between its marks, so its centre is a mean and needn't be a level. Weight in a distant band can pull a mark far out, and the centre too.", "The shares of the highest filled and the lowest empty state are means over any states that are degenerate with them. Those within 0.3 eV can differ, since a flatter band nearby can outweigh that state.", "The rest of the states lies in shells that aren't named, such as most elements' outer s, or in no orbital, as between the atoms. At the lowest empty state it is so large that the named shells are a poor description. Most metals' empty p shells aren't projected on, so their neighbours' counts and shares take in part of that weight.", "The empty d shells of Ra and Sr are projected on for the shares, and not for the counts.", "The d shells of Ra and Sr are wide enough to take in part of the neighbours' states, so their weight in the filled states can be too high.", "These states are calculated without spin–orbit coupling, which would split Bi 6p.", "The remaining notes are on the crystal's structure and ground state.", "Nearly all the compounds of Ra from which the hull is built are copies of like elements' compounds, so a missing competing phase is likelier than usual.", "Without spin–orbit coupling, the gap in r²SCAN+rVV10 of a compound of Pb, Bi or Po can be far wider than the real one, as it is in PbTe and Bi₂Te₃.", "With spin–orbit coupling a gap in r²SCAN+rVV10 is usually too narrow, so it needn't be nearer the real one than the gap without."], "values": {"filled_shells": {"Bi 6s": {"electrons_per_atom": 1.8, "centre_eV": -9.22, "lower_mark_eV": -9.4, "upper_mark_eV": -9.1}, "Bi 6p": {"electrons_per_atom": 5.0, "centre_eV": -0.67, "lower_mark_eV": -1.6, "upper_mark_eV": -0.2}}, "shares_within_0.3_eV_of_the_valence_band_top_percent": {"Bi 6p": 75, "Sr 4d": 17, "Ra 6d": 4, "the rest": 4}, "shares_within_0.3_eV_of_the_conduction_band_bottom_percent": {"Ra 6d": 32, "Sr 4d": 25, "Bi 6s": 10, "Bi 6p": 3, "the rest": 30}, "shares_of_the_highest_filled_state_percent": {"Bi 6p": 73, "Sr 4d": 23, "Bi 6s": 3, "the rest": 2}, "shares_of_the_lowest_empty_state_percent": {"Bi 6s": 28, "Bi 6p": 1, "the rest": 71}}, "structure": {"cell": {"a": 5.526, "c": 8.632}, "sites": [["Ra", "1a", 0, 0, 0], ["Sr", "2d", "1/3", "2/3", 0.3557], ["Bi", "2d", "1/3", "2/3", 0.7584]], "relaxed_in": "r²SCAN+rVV10", "starting_structure": "a guess, made by putting other elements into another crystal's structure, with its cell estimated from like compounds, by learned potentials and a fit to DFT's volumes"}, "ground_state": {"method": "r²SCAN+rVV10", "program": "our DFT code", "energy_above_hull_meV_per_atom": 0, "magnetic_order": "none"}, "run_times": {"this_property": ["Our DFT code, r²SCAN+rVV10 single point with density of states, 2 runs (5 atoms, 108 k-points, 1,008-point k-mesh for the density of states): 14 s each on 16 vCPUs (Intel Xeon).", "Of these, the runs added for the analysis of the shells (methods run: r²SCAN+rVV10) used 3.7 vCPU-minutes.", "Of these, the runs added for the analysis of the band edges (methods run: r²SCAN+rVV10) used 3.7 vCPU-minutes.", "A calculation may also rest on runs that weren't added for it."]}}